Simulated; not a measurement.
{"formula": "Cr3MnIr12", "space_group": "P4/mmm", "property": "relaxed structure and formation energy", "method": {"name": "r²SCAN", "program": "dft", "known_error": "On magnetic metals in our tests, it missed measured formation enthalpies by 0.08 eV per atom and volumes by 2% on average. Its competing phases and elements may have used any of our builds. Put on one zero, their energies agreed within 0.13 meV per atom in nine of ten, but about one magnetic run in fifty ended in another state."}, "notes": ["A learned potential took the relaxation's first steps, and DFT finished it. No distortion of lower symmetry was looked for, except any that an order of spins or orbitals brings, so the crystal may be unstable against one.", "The values with spin–orbit coupling rest on a further run, with no atom moved and the spins started along c. All the others leave it out.", "The hull is built from a list of measured and predicted phases of these elements, in the same method. Most of those were relaxed by a learned potential and then loosely by DFT, which in a few left the potential's cell as it was.", "In our tests the cohesive energies of 22 transition metals missed by 0.4 eV per atom on average, and a compound carries its elements' errors in proportion.", "The states at the Fermi level are averaged over about 0.1 eV.", "A label such as Cr1 counts that element's sites, in the structure's order.", "The formation energy is relative to antiferromagnetic bcc Cr, antiferromagnetic δ-Mn (lower in r²SCAN than its usual form) and fcc Ir.", "Our list of phases has no other structure of this formula, so none was compared.", "r²SCAN puts the magnetic metals Cr, Fe and Co too low in energy beside many of their compounds, so one that has been made can seem unstable, most of all where that element is among its competing phases. In our tests, the formation energies of CoSb, Co₂P, Zr₂Co, HfCo₂, FeGe, FeSi and Cr₃Si lay about 0.1 to 0.2 eV per atom above measured ones, but those of Pt's alloys with Cr or Fe (CrPt₃, FePt, FePt₃ and Fe₃Pt) lay about as far below.", "r²SCAN can give a metal moments that are too large, or that the real one lacks, and can choose the wrong order."], "structure": {"cell": {"a": 3.806, "c": 15.241}, "sites": [["Cr", "1a", 0, 0, 0], ["Cr", "2g", 0, 0, 0.2516], ["Mn", "1b", 0, 0, 0.5], ["Ir", "1c", 0.5, 0.5, 0], ["Ir", "1d", 0.5, 0.5, 0.5], ["Ir", "2h", 0.5, 0.5, 0.249], ["Ir", "4i", 0, 0.5, 0.1245], ["Ir", "4i", 0, 0.5, 0.3728]], "relaxed_in": "r²SCAN", "before_relaxation": {"source": "a calculated one from the Alexandria database", "space_group": "P4/mmm", "cell": {"a": 3.822, "c": 15.326}, "sites": [["Cr", "1a", 0, 0, 0], ["Cr", "2g", 0, 0, 0.2522], ["Mn", "1b", 0, 0, 0.5], ["Ir", "1c", 0.5, 0.5, 0], ["Ir", "1d", 0.5, 0.5, 0.5], ["Ir", "2h", 0.5, 0.5, 0.249], ["Ir", "4i", 0, 0.5, 0.1244], ["Ir", "4i", 0, 0.5, 0.373]]}}, "values": {"formation_energy_eV_per_atom": -0.249, "energy_above_hull_meV_per_atom": 1, "cohesive_energy_eV_per_atom": 6.45, "band_gap_eV": 0.0, "states_at_fermi_level_per_eV_per_atom": 0.67, "unenhanced_sommerfeld_coefficient_mJ_per_K2_per_mol_of_atoms": 1.59, "density_g_per_cm3": 18.93, "volume_Å3_per_atom": 13.8, "magnetic_order": "ferromagnetic", "kind_of_order_is_decided_in_this_method": true, "net_moment_μB_per_formula_unit": 6.34, "formation_energy_with_spin_orbit_eV_per_atom": -0.253, "band_gap_with_spin_orbit_eV": 0.0, "states_at_fermi_level_with_spin_orbit_per_eV_per_atom": 0.69, "dimensions_of_bonding": 3, "is_polar": false, "nearest_neighbours_Å": {"Cr–Ir": 2.65, "Ir–Ir": 2.68, "Mn–Ir": 2.69}, "neighbours": {"Cr1 and Cr2": "12 Ir at 2.65 to 2.72 Å [cuboctahedron]", "Mn": "12 Ir (4 at 2.69 and 8 at 2.72 Å) [cuboctahedron]", "Ir1, Ir3 and Ir4": "8 Ir at 2.68 to 2.69 Å and 4 Cr at 2.69 to 2.72 Å [cuboctahedron]", "Ir2": "4 Mn at 2.69 Å and 8 Ir at 2.72 Å [cuboctahedron]", "Ir5": "2 Cr at 2.65 Å, 8 Ir (2 at 2.68, 4 at 2.69 and 2 at 2.72 Å) and 2 Mn at 2.72 Å [cuboctahedron]"}, "shortest_distances_of_other_pairs_Å": {"Cr–Mn": 3.79, "Cr–Cr": 3.81, "Mn–Mn": 3.81}, "lowest_mixture_of_other_formulas": [{"formula": "CrIr3", "space_group": "Pm-3m", "share_of_atoms": 0.75, "formation_energy_eV_per_atom": -0.249, "structure_is_from": "the Materials Project"}, {"formula": "MnIr7", "space_group": "Fm-3m", "share_of_atoms": 0.167, "formation_energy_eV_per_atom": -0.144, "structure_is_from": "Alexandria"}, {"formula": "MnIr", "space_group": "P4/mmm", "share_of_atoms": 0.083, "formation_energy_eV_per_atom": -0.471, "structure_is_by_analogy": true}], "energy_above_that_mixture_meV_per_atom": 1}, "run_times": {"relaxation_and_ground_state": ["The learned potential PET-OMat, first guess at the structure, which DFT may not use (16 atoms): 8 s on 4 vCPUs (Intel Xeon).", "r²SCAN single point (16 atoms, 36 k-points, spin-polarised): 63 s on 4 vCPUs (Intel Xeon).", "r²SCAN single point (16 atoms, 243 k-points, spin-polarised, light settings): 25 s on 16 vCPUs (Intel Xeon).", "r²SCAN relaxation, 2 runs (16 atoms, 196 k-points, spin-polarised, 5 steps): 14 to 42 s each on 16 vCPUs.", "r²SCAN single point, 16 runs (spin-polarised): from 12 s (16 atoms, 243 k-points, light settings) to 2.3 min (16 atoms, 972 k-points) on 16 vCPUs, summing to 11 min.", "r²SCAN single point (16 atoms, 200 k-points, spin-polarised, light settings): 43 s on 4 vCPUs (Intel Xeon).", "r²SCAN single point with band energies (16 atoms, 972 k-points, bands at 111 k-points, spin-polarised): 75 s on 16 vCPUs (Intel Xeon).", "r²SCAN single point with density of states (16 atoms, 98 k-points, 784-point k-mesh for the density of states, spin-polarised): 37 s on 16 vCPUs (Intel Xeon).", "r²SCAN+SOC single point with density of states (16 atoms, 98 k-points, 784-point k-mesh for the density of states): 2.2 min on 16 vCPUs (Intel Xeon).", "Together these used 4.4 vCPU-hours."]}}